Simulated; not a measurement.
{"formula": "Sr6Al7O16", "space_group": "I-43d", "property": "surface energy and work function", "of": {"face": "(2 1 1)", "terminations": ["O, with SrO2 at 0.22 Å beneath it as cut", "O, with O at 0.23 Å and Sr at 0.58 Å beneath it as cut"]}, "method": {"name": "r²SCAN on a slab", "program": "dft", "known_error": "In our r²SCAN tests, work functions were 0.2 eV too low on average and up to 0.7 (37 faces of 16 crystals), and five elements' mean surface energies within 21% of measurement; compounds' are untested."}, "notes": ["The surface stress is rough: in our test on one face of a metal, it went from 0.8 to 1.9 N/m with the mesh and the thickness.", "The cut breaks 9.6 Sr–O (2.48 to 2.62 Å) and 3.2 Al–O (1.76 to 1.78 Å) bonds per nm², for the two new faces together.", "The slab's two sides differ, so its energy and stress are their means, and any pair of numbers is in the order of the terminations.", "The slab is bare and stoichiometric. A learned potential (PET-OMat) chose its cut and starting positions, from which r²SCAN relaxed it, with its middle held. A reconstruction may have been missed, and no other thickness was tried."], "caution": "Some of these results are doubtful; see the notes after them.", "values": {"mean_surface_energy_J_per_m2": 1.14, "work_function_eV": [3.07, 2.46], "mean_tensile_surface_stress_averaged_over_directions_N_per_m": 0.4, "outer_atoms_move_out_from_slab_middle_A": [{"O": -0.11}, {"O": -0.5}]}, "structure": {"cell": {"a": 12.351}, "sites": [["Sr", "24d", 0.1068, 0, 0.25], ["Al", "12a", 0.375, 0, 0.25], ["Al", "16c", 0.2339, 0.2339, 0.2339], ["O", "16c", 0.0646, 0.0646, 0.0646], ["O", "48e", 0.0366, 0.0447, 0.6473]], "relaxed_in": "r²SCAN", "starting_structure": "a guess, made by putting other elements into another crystal's structure, and relaxing or resizing it with learned potentials", "slab": {"atoms": 174, "thickness_A": 15.1, "surface_cell": {"a": 10.7, "b": 17.47, "gamma": 90.0}}}, "ground_state": {"method": "r²SCAN", "program": "dft", "energy_above_hull_meV_per_atom": 0, "magnetic_order": "none"}, "notes_on_the_results": {"notes": ["Relaxing forms new Al–O bonds of 1.79 Å in place of severed ones.", "It moves O atoms by up to 2.1 Å, so the values are of a face that has rearranged, and may no longer end as it was cut.", "Another cut of this face gives 1.19 J/m², as the mean of its two sides.", "The remaining notes are on the crystal's structure and ground state.", "The ground state's Fermi level lies about 0.9 eV above a gap of about 3.8 eV, with 2 electrons between them for every 58 atoms."]}, "run_times": {"this_property": ["The learned potential PET-OMat, first guess at the structure, which DFT may not use (58 atoms): 11 s on 4 vCPUs (AMD EPYC).", "The learned potential PET-OMat, screening and relaxations of candidate slabs, 6 runs: from 8 s (at most 112 atoms) to 20 min (at most 200 atoms, 5 faces) on 16 vCPUs, summing to 28 min.", "r²SCAN relaxation in a fixed cell, 6 runs (cell with vacuum): from 2.4 min (116 atoms, 9 k-points, 8 steps) to 22 min (174 atoms, 12 k-points, 10 steps) on 16 vCPUs (Intel Xeon), summing to 64 min.", "r²SCAN single point, 9 runs: from 3.1 min (116 atoms, 25 k-points, cell with vacuum) to 25 min (174 atoms, 24 k-points, cell with vacuum) on 16 vCPUs, summing to 76 min.", "r²SCAN single point with band energies (116 atoms, 36 k-points, bands at 14 k-points, cell with vacuum): 12 min on 16 vCPUs (Intel Xeon).", "Together these used 48 vCPU-hours.", "These runs were for 6 cuts of its faces together."]}}